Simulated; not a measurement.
{"series": "CCHOH* → CCHO* + H*, on the clean faces of conductors", "what_changes": "the face", "about": "These values are gathered from the members' own records, and the series may have further members that aren't given here. A pair of members is compared in the methods that have both. The methods disagree on it if two put it in opposite orders, each by more than any stated margin, and it's otherwise too close to tell if one is within that margin. Signs are counted likewise. A percentage is null where the mean size is within the margin. Agreement between methods doesn't show that they're right.", "quantities": [{"quantity": "the reaction's energy, in eV", "methods_and_checks": ["Plane-wave PAW DFT. rev-vdW-DF2 made the structures and vibrations, from starts that learned potentials proposed, and r²SCAN+rVV10, optB88-vdW and RPBE are single points on those structures. optB88-vdW is close kin to rev-vdW-DF2, so their agreement shows little, and RPBE has no dispersion, so it binds large fragments too weakly. A star marks what is adsorbed. Each fragment is alone in its cell on a clean face, where a film that grows is crowded and rough. Energies are electronic, with no zero-point energy unless they say so. Against 9 binding energies of H, O and small molecules on Ru, Rh and Ir, derived from measurements, the mean absolute error was 0.33 eV (29% of the mean size) in rev-vdW-DF2, 0.49 (43%) in r²SCAN+rVV10, 0.33 (29%) in optB88-vdW and 0.29 (25%) in RPBE. In rev-vdW-DF2, all of them were too strong. RPBE's error is mostly that of NH₃ and two alkanes, which it binds too weakly or not at all. In rev-vdW-DF2, 7 differences between them of over 0.2 eV (0.61 on average) were 25% off, and 100% had the right sign. So rev-vdW-DF2 missed our pass mark (0.2 eV and 25%, with differences under 50% off and 85% right in sign). Trends between faces are barely tested. No measured case had a halogen, a precursor or a large ligand, or was on Mo or a compound."], "members": [{"member": "Ir(111)", "rev-vdW-DF2": 0.27, "r²SCAN+rVV10": 0.29, "optB88-vdW": 0.21, "RPBE": 0.13}, {"member": "Ru(0001)", "rev-vdW-DF2": -0.17, "r²SCAN+rVV10": -0.24, "optB88-vdW": -0.14, "RPBE": 0.04}], "agreement": {"margin": 0.05, "all methods but RPBE": {"on_each_member's_sign": {"agree": 2, "disagree": 0}, "on_each_pair's_order": {"agree": 1, "disagree": 0}}, "all methods": {"on_each_member's_sign": {"agree": 1, "disagree": 0, "too_close_to_tell": 1}, "on_each_pair's_order": {"agree": 1, "disagree": 0}}, "r²SCAN+rVV10 against rev-vdW-DF2": {"on_each_member's_sign": {"agree": 2, "disagree": 0}, "on_each_pair's_order": {"agree": 1, "disagree": 0}, "mean_difference": -0.025, "mean_absolute_difference_as_percent_of_the_mean_size": 20.5, "mean_absolute_difference_in_changes_between_members_as_percent_of_their_mean_size": 20.5}, "optB88-vdW against rev-vdW-DF2": {"on_each_member's_sign": {"agree": 2, "disagree": 0}, "on_each_pair's_order": {"agree": 1, "disagree": 0}, "mean_difference": -0.015, "mean_absolute_difference_as_percent_of_the_mean_size": 20.5, "mean_absolute_difference_in_changes_between_members_as_percent_of_their_mean_size": 20.5}, "RPBE against rev-vdW-DF2": {"on_each_member's_sign": {"agree": 1, "disagree": 0, "too_close_to_tell": 1}, "on_each_pair's_order": {"agree": 1, "disagree": 0}, "mean_difference": 0.035, "mean_absolute_difference_as_percent_of_the_mean_size": 79.5, "mean_absolute_difference_in_changes_between_members_as_percent_of_their_mean_size": 79.5}}}, {"quantity": "the barrier, as the rise from the reactants to the highest of them, the top and the products, in eV", "methods_and_checks": ["Plane-wave PAW DFT. rev-vdW-DF2 made the structures and vibrations, from starts that learned potentials proposed, and r²SCAN+rVV10, optB88-vdW and RPBE are single points on those structures. optB88-vdW is close kin to rev-vdW-DF2, so their agreement shows little, and RPBE has no dispersion, so it binds large fragments too weakly. A star marks what is adsorbed. Each fragment is alone in its cell on a clean face, where a film that grows is crowded and rough. Energies are electronic, with no zero-point energy unless they say so. Against 15 barriers of small molecules on Ru, Rh, Ir and NiAl, derived from measurements (three are those of functionals that match molecular beams, one of them RPBE), the mean absolute error was 0.41 eV (46% of the mean size) in rev-vdW-DF2, 0.50 (55%) in r²SCAN+rVV10, 0.35 (39%) in optB88-vdW and 0.16 (18%) in RPBE. On average rev-vdW-DF2 put the 7 from the gas 0.56 eV (77%) too low, the 5 splittings on the surface 0.29 eV (31%) too low and the 3 recombinations 0.28 eV (22%) too high. In rev-vdW-DF2, 29 differences between them of over 0.2 eV (0.87 on average) were 58% off, and 86% had the right sign. So rev-vdW-DF2 missed our pass mark (0.2 eV and 25%, with differences under 50% off and 85% right in sign). RPBE met it. Trends between faces are barely tested. No measured case had a halogen, a precursor or a large ligand, or was on Mo or a silicide."], "members": [{"member": "Ir(111)", "rev-vdW-DF2": 0.55, "r²SCAN+rVV10": 0.64, "optB88-vdW": 0.55, "RPBE": 0.53}, {"member": "Ru(0001)", "rev-vdW-DF2": 0.72, "r²SCAN+rVV10": 0.81, "optB88-vdW": 0.74, "RPBE": 0.75}], "agreement": {"margin": 0.05, "all methods but RPBE": {"on_each_member's_sign": {"agree": 2, "disagree": 0}, "on_each_pair's_order": {"agree": 1, "disagree": 0}}, "all methods": {"on_each_member's_sign": {"agree": 2, "disagree": 0}, "on_each_pair's_order": {"agree": 1, "disagree": 0}}, "r²SCAN+rVV10 against rev-vdW-DF2": {"on_each_member's_sign": {"agree": 2, "disagree": 0}, "on_each_pair's_order": {"agree": 1, "disagree": 0}, "mean_difference": 0.09, "mean_absolute_difference_as_percent_of_the_mean_size": 14.2, "mean_absolute_difference_in_changes_between_members_as_percent_of_their_mean_size": 0.0}, "optB88-vdW against rev-vdW-DF2": {"on_each_member's_sign": {"agree": 2, "disagree": 0}, "on_each_pair's_order": {"agree": 1, "disagree": 0}, "mean_difference": 0.01, "mean_absolute_difference_as_percent_of_the_mean_size": 1.6, "mean_absolute_difference_in_changes_between_members_as_percent_of_their_mean_size": 11.8}, "RPBE against rev-vdW-DF2": {"on_each_member's_sign": {"agree": 2, "disagree": 0}, "on_each_pair's_order": {"agree": 1, "disagree": 0}, "mean_difference": 0.005, "mean_absolute_difference_as_percent_of_the_mean_size": 3.9, "mean_absolute_difference_in_changes_between_members_as_percent_of_their_mean_size": 29.4}}}]}